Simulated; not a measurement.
{"formula": "HfSnO4", "space_group": "I4_1md", "property": "lattice thermal conductivity", "of": {"temperature_K": 600}, "method": {"name": "the phonons' Boltzmann equation with three-phonon, four-phonon and isotope scattering, and wave-like tunnelling between branches, on forces from r²SCAN", "program": "The DFT code, phono3py 4.13 and FourPhonon 1.3, with our own scripts for the force constants", "known_error": "In our test of r²SCAN near 300 K on 44 crystals that are bonded in three dimensions, it lay typically 13% above single crystals' measured values and 50% above polycrystals', and one in ten was off by a factor of 2."}, "notes": ["The crystal is taken as perfectly ordered, and any mixing of its elements on one kind of site, as in a solid solution, would usually lower the conductivity, and greatly if their masses differ widely.", "The conductivity is a mean over directions, for the perfect lattice as it is at 0 K, whether or not that survives to this temperature.", "The force constants were fitted to the forces in 118 randomly displaced supercells, with Born charges found by perturbation theory with r²SCAN.", "The strongest bonds set the cubic forces' share, which says little of a loosely held atom.", "The carriers' medians are weighted by the heat that each mode carries, and that of the free path needn't be the product of the other two. These medians follow whichever modes still carry the heat, so more scattering can raise them.", "Branches are counted from the lowest at each wavevector.", "The phonons' mesh has 686 wavevectors, and a listed mode's share of the heat is that of all its equivalent wavevectors together. The modes nearest Γ also stand for the longer waves that the mesh misses, so their shares, and those of the lowest frequencies, depend on the mesh.", "Tunnelling between branches is in the conductivity, and is left out of the shares of the heat and of the medians.", "An element's sites are numbered in the order in which the structure lists them.", "Wavevectors q are in the reciprocal axes of the conventional cell.", "The values leave out spin–orbit coupling.", "The remaining notes are on the crystal's structure and ground state.", "The gap in r²SCAN is typically 20 to 30% too narrow, by our tests."], "caution": "The crystal's structure or ground state is in some doubt; see the notes after the results.", "values": {"conductivity_W_per_m_K": 9.2, "conductivity_by_axis_W_per_m_K": {"a": 8.2, "b": 8.2, "c": 11}, "isotopically_pure_conductivity_W_per_m_K": 9.3, "conductivity_in_100_nm_grains_W_per_m_K": 6.4, "conductivity_by_axis_within_one_100_nm_grain_W_per_m_K": {"a": 5.8, "b": 5.8, "c": 7.7}, "frequency_below_which_heat_is_carried_in_100_nm_grains_cm-1": {"50%": 105, "90%": 266}, "percent_of_heat_by_the_lowest_three_branches_in_100_nm_grains": 47, "lattice_thermal_diffusivity_mm2_per_s": 3.0, "isochoric_heat_capacity_MJ_per_m3_K": 3.1, "heat_carriers": {"median_free_path_nm": 28, "median_speed_km_per_s": 3.2, "median_lifetime_ps": 8.2, "percent_of_heat_capacity_that_carries_half_the_heat": 1.1}, "frequency_below_which_heat_is_carried_cm-1": {"50%": 72, "90%": 230}, "percent_of_heat_by_frequency_cm-1": {"0 to 50": 23, "50 to 100": 37, "100 to 150": 20, "150 to 200": 7, "200 to 250": 4, "250 to 300": 3, "over 300": 5}, "percent_of_heat_by_branch": {"1": 25, "2": 21, "3": 15, "4": 2, "5": 15, "6": 4, "7 to 36": 18}, "modes_that_carry_the_most_heat": [{"branch": 2, "at": "q = (1/7, 0, 0)", "equivalent_wavevectors": 4, "frequency_cm-1": 25, "speed_km_per_s": 3.4, "lifetime_ps": 120, "percent_of_heat": 4.6}, {"branch": 3, "at": "q = (0, 0, 1/7)", "equivalent_wavevectors": 2, "frequency_cm-1": 54, "speed_km_per_s": 7.1, "lifetime_ps": 40, "percent_of_heat": 3.7}, {"branch": 3, "at": "q = (1/7, 0, 1/7)", "equivalent_wavevectors": 8, "frequency_cm-1": 69, "speed_km_per_s": 6.2, "lifetime_ps": 14, "percent_of_heat": 3.1}, {"branch": 1, "at": "q = (1/7, 0, 1/7)", "equivalent_wavevectors": 8, "frequency_cm-1": 30, "speed_km_per_s": 2.9, "lifetime_ps": 58, "percent_of_heat": 3.0}, {"branch": 1, "at": "q = (1/7, 0, 0)", "equivalent_wavevectors": 4, "frequency_cm-1": 16, "speed_km_per_s": 2.2, "lifetime_ps": 170, "percent_of_heat": 2.6}, {"branch": 2, "at": "q = (1/7, 0, 1/7)", "equivalent_wavevectors": 8, "frequency_cm-1": 41, "speed_km_per_s": 3.8, "lifetime_ps": 28, "percent_of_heat": 2.4}, {"branch": 3, "at": "q = (1/7, 0, 0)", "equivalent_wavevectors": 4, "frequency_cm-1": 50, "speed_km_per_s": 6.9, "lifetime_ps": 14, "percent_of_heat": 2.3}, {"branch": 2, "at": "q = (0, 0, 1/7)", "equivalent_wavevectors": 2, "frequency_cm-1": 26, "speed_km_per_s": 3.3, "lifetime_ps": 94, "percent_of_heat": 1.9}], "heat_capacity_weighted_anharmonic_linewidth_percent_of_frequency": 2.8, "cubic_forces_at_classical_thermal_displacements_percent_of_harmonic": 19, "four_phonon_percent_of_heat_carrying_phonons_scattering": 8, "tunnelling_percent_of_conductivity": 7}, "structure": {"cell": {"a": 6.788, "c": 6.439}, "sites": [["Hf", "4a", 0, 0, 0], ["Sn", "4a", 0, 0, 0.4966], ["O", "8b", 0, 0.1952, 0.7461], ["O", "8b", 0, 0.1949, 0.25]], "relaxed_in": "r²SCAN", "starting_structure": "a calculated one from the Alexandria database"}, "ground_state": {"method": "r²SCAN", "program": "dft", "energy_above_hull_meV_per_atom": 50, "magnetic_order": "none"}, "notes_on_the_results": {"notes": ["The conductivity would be 8% higher without four-phonon scattering, and 1% higher in the relaxation-time approximation.", "Our own correction for the longest sound waves, which phono3py's mesh samples poorly, gives 12% of the conductivity.", "The grains' walls are taken to scatter every phonon. The conductivity in grains includes 0.64 W/(m K) of tunnelling, which was calculated again with the walls' scattering added to the modes' widths. The values by axis within one grain include tunnelling.", "Tunnelling isn't calculated again for the mean values without four-phonon scattering and with one isotope of each element, but is held at 0.64 W/(m K).", "By the fitted force constants, the lowest optical mode at Γ is 75 cm⁻¹, moving the atoms mostly perpendicular to c, with 50% of its kinetic energy on Hf, 33% on Sn and 17% on O (12% on O1); and the lowest mode of the waves that double the cell, at the zone-boundary point q = (0, 0, 1), is 57 cm⁻¹, moving the atoms mostly perpendicular to c, with 76% of its kinetic energy on Hf and 18% on Sn. A mode can be low because its atoms are heavy, so these shares needn't show which atom is held most loosely.", "A separate calculation of its harmonic spectrum, by frozen waves, found no imaginary mode at its own wavevectors.", "The remaining notes are on the crystal's structure and ground state.", "Learned potentials relaxed some other structures of this formula and put them higher, and DFT didn't calculate them, so one may still be lower."]}, "run_times": {"this_property": ["Drawing of randomly displaced supercells: 2 s on 4 vCPUs (Intel Xeon).", "r²SCAN single point, 62 runs: from 10 s (48 atoms, 4 k-points) to 46 s (48 atoms, 9 k-points) on 4 vCPUs, summing to 23 min.", "r²SCAN single point, 60 runs: from 8 s (60 atoms, 6 k-points) to 15 s (60 atoms, 2×2×2 k-mesh) on 16 vCPUs (AMD EPYC), summing to 11 min.", "r²SCAN DFPT permittivity and Born charges with their ground state (12 atoms, 4×4×4 k-mesh, further k-points of its own for the field's response): 20 s on 4 vCPUs (AMD EPYC).", "phono3py and FourPhonon, phonon Boltzmann transport with three-phonon scattering and randomly sampled four-phonon processes, after a fit of force constants to given forces (12 atoms, 686 three-phonon q-points): 3.0 min on 16 vCPUs (Intel Xeon).", "Together these used 5.4 vCPU-hours."]}}